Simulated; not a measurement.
{"formula": "Ca2FeVO6", "space_group": "P2_1/c", "property": "altermagnetism and spin splitting", "method": {"name": "r²SCAN+U (U = 2.5 eV on Fe and 1 eV on V)", "program": "dft", "known_error": "Its classing of a given order agreed with a second analysis for all 137 antiferromagnets in our tests, so it is as sure as the calculated order and structure."}, "notes": ["These values belong to the calculated collinear order, which may well not be the real one, and another order would have others.", "The remaining notes are on the crystal's structure and ground state.", "In our tests on oxides, the gap in r²SCAN with a U missed measured ones by 0.5 eV on average, and was about as often too wide as too narrow.", "r²SCAN+U can choose the wrong magnetic order, or give one to a crystal that really has none."], "values": {"is_altermagnet": false, "largest_spin_moment_within_a_sphere_μB": 3.95, "best_other_order_less_best_altermagnet_meV_per_magnetic_atom": -21}, "structure": {"cell": {"a": 5.318, "b": 5.414, "c": 9.246, "beta": 125.19}, "sites": [["Ca", "4e", 0.2402, 0.0449, 0.7495], ["Fe", "2a", 0, 0, 0], ["V", "2d", 0.5, 0, 0.5], ["O", "4e", 0.1788, 0.201, 0.4611], ["O", "4e", 0.2599, 0.7178, 0.4592], ["O", "4e", 0.3346, 0.0181, 0.2586]], "relaxed_in": "r²SCAN+U (U = 2.5 eV on Fe and 1 eV on V)", "starting_structure": "a guess, made by putting other elements into a known structure and scaling its cell"}, "ground_state": {"method": "r²SCAN+U", "program": "dft", "energy_above_hull_meV_per_atom": 55, "magnetic_order": "antiferromagnetic"}, "notes_on_the_results": {"notes": ["In the calculated order, spins are opposed in all of the Fe–Fe pairs at 5.32 Å and in half at 5.35 Å. The real crystal's pattern can be another.", "It isn't an altermagnet, since a translation takes one spin's atoms to the other's, which makes the two spins' bands the same at every k-point. Of the orders that were searched, the best altermagnet lies 21 meV per Fe higher. That compares the best order of each sort on the structure and k-points of the search's rougher runs, and so leaves out what each gains by relaxing."]}}